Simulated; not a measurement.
{"formula": "GaTe", "space_group": "P6_3/mmc", "property": "Seebeck coefficient against doping and temperature", "of": {"carriers": "holes"}, "method": {"name": "Boltzmann equation at a constant relaxation time, on HSE06's bands with spin–orbit coupling, as our own script fitted them to its levels and r²SCAN's", "program": "The DFT code and BoltzTraP2 26.3.1", "known_error": "In our tests on 16 doped crystals with gaps under 1 eV in r²SCAN, it missed 66 measured coefficients by 20 μV/K in the median, and nine in ten by under 70. Our checks add no k-points between the lines that a note describes, so a value can occasionally be off by several times what they show, above all where many bands cross near an edge, as in a supercell."}, "notes": ["Each mass is that of one parabolic band with as many holes and the same conductivity or Seebeck coefficient. Those are of the holes alone, and count the undoped crystal's own among them.", "The values without an axis are for grains of all orientations side by side.", "While one sign of carrier conducts, the coefficient depends on how the relaxation time changes with energy, and not on its length. The second set of values has scattering in proportion to the density of states, which in doped crystals missed measurements by more, nearly always falling short, and sometimes had the wrong sign.", "The highest power factor is sought among the dopings of 10¹⁷ to 10²¹ per cm³ that give the coefficient the carriers' own sign, and leave the Fermi level within 0.5 eV of the gap.", "Doping only moves the Fermi level in the static crystal's bands, which is crude at 10²¹ per cm³. Phonon drag and polarons are left out, and whether the crystal can be so doped or so heated isn't calculated.", "The remaining notes are on the crystal's structure and ground state.", "Without spin–orbit coupling, a narrow gap in r²SCAN+rVV10 of a compound of Sb, Te, Hg or Tl can be too wide as well as too narrow."], "caution": "Some of these results are doubtful; see the notes after them.", "structure": {"cell": {"a": 4.068, "c": 16.987}, "sites": [["Ga", "4f", "1/3", "2/3", 0.1786], ["Te", "4f", "1/3", "2/3", 0.6044]], "relaxed_in": "r²SCAN+rVV10", "starting_structure": "a calculated one from the Materials Project"}, "values": {"net_doping_per_cm3": [1e+18, 1e+19, 1e+20, 1e+21], "seebeck_coefficient_microvolt_per_K": {"300 K": [350, 168, 55, null], "600 K": [450, 258, 103, null], "900 K": [408, 315, 143, null]}, "seebeck_coefficient_with_scattering_by_density_of_states_microvolt_per_K": {"300 K": [291, 116, 27, null], "600 K": [386, 196, 57, null], "900 K": [392, 250, 88, null]}, "seebeck_coefficient_by_axis_microvolt_per_K": {"a": {"300 K": [351, 172, 60, null], "600 K": [458, 267, 114, null], "900 K": [314, 327, 158, null]}, "c": {"300 K": [349, 167, 53, null], "600 K": [447, 255, 98, null], "900 K": [456, 309, 136, null]}}, "conductivity_over_relaxation_time_1e18_per_ohm_m_s": {"300 K": [0.11, 1.0, 7.9, null], "600 K": [0.092, 0.89, 7.6, null], "900 K": [0.096, 0.81, 7.2, null]}, "conductivity_over_relaxation_time_by_axis_1e18_per_ohm_m_s": {"a": {"300 K": [0.045, 0.43, 3.7, null], "600 K": [0.04, 0.4, 3.6, null], "900 K": [0.049, 0.38, 3.6, null]}, "c": {"300 K": [0.23, 2.2, 16, null], "600 K": [0.19, 1.9, 16, null], "900 K": [0.19, 1.7, 14, null]}}, "undoped_seebeck_coefficient_microvolt_per_K": {"600 K": -60, "900 K": -71}, "undoped_seebeck_coefficient_with_scattering_by_density_of_states_microvolt_per_K": {"600 K": 237, "900 K": 129}, "undoped_seebeck_coefficient_by_axis_microvolt_per_K": {"a": {"600 K": -408, "900 K": -316}, "c": {"600 K": 291, "900 K": 194}}, "undoped_conductivity_over_relaxation_time_1e18_per_ohm_m_s": {"600 K": 0.0022, "900 K": 0.051}, "undoped_conductivity_over_relaxation_time_by_axis_1e18_per_ohm_m_s": {"a": {"600 K": 0.0017, "900 K": 0.039}, "c": {"600 K": 0.0033, "900 K": 0.073}}, "undoped_carriers_of_each_sign_per_cm3": {"600 K": 1.2e+16, "900 K": 2.9e+17}, "fermi_level_below_the_valence_band_top_eV": {"300 K": [-0.04, 0.04, 0.2, null], "600 K": [-0.14, -0.01, 0.18, null], "900 K": [-0.26, -0.08, 0.16, null]}, "conductivity_mass_in_electron_masses": {"300 K": [0.27, 0.28, 0.36, null], "600 K": [0.31, 0.32, 0.37, null], "900 K": [0.34, 0.35, 0.39, null]}, "seebeck_mass_in_electron_masses": {"300 K": [0.33, 0.34, 0.4, null], "600 K": [0.36, 0.36, 0.4, null], "900 K": [0.38, 0.39, 0.41, null]}, "highest_power_factor_over_relaxation_time_1e10_W_per_m_K2_s": {"300 K": 3.0, "600 K": 8.4, "900 K": 15}, "doping_at_that_power_factor_per_cm3": {"300 K": 2e+19, "600 K": 6e+19, "900 K": 1e+20}, "seebeck_coefficient_at_that_power_factor_microvolt_per_K": {"300 K": 129, "600 K": 131, "900 K": 138}, "gap_of_these_bands_eV": 0.78}, "ground_state": {"method": "r²SCAN+rVV10", "program": "dft", "energy_above_hull_meV_per_atom": 0, "magnetic_order": "none"}, "notes_on_the_results": {"notes": ["The bands are r²SCAN's, corrected by a fit to HSE06's own levels at 35 k-points. Near the edges the fit misses a point that is left out of it by about 1 meV, on average.", "The bands have a gap of 0.78 eV, against a gap of 0.44 eV in r²SCAN with spin–orbit coupling. HSE06 was made self-consistent on a thin k-mesh, which can widen a narrow gap by about 0.05 eV.", "The sums count the calculated bands' states within 1.2 eV of the band edges, with BoltzTraP2's limit on the Fermi function's argument (fd._FD_XMAX) set to 60. For the second set, our script finds the mean squared velocity at each energy in bins of 0.005 meV, on up to eight randomly shifted k-meshes.", "BoltzTraP2 interpolated the bands from 162 k-points that symmetry leaves distinct, and misses further points near the edges by about 1 meV. The crystal's lattice planes lie up to 17.0 Å apart, so each k-point near a band edge was put on a line of 12 across the zone, at right angles to those planes. As a check, the sums were repeated with lines of half as many, and with a Fourier series that is smoother from one line to the next, each time with other random shifts. That changes the given tables of Seebeck coefficients and conductivities by 4% or less, with a coefficient's size taken as at least 86 μV/K and at most 500.", "The undoped crystal's own electrons and holes change the coefficient by 10 μV/K or more up to 10¹⁸ per cm³ at 900 K, and the second set's often at heavier doping and lower temperature too. Those values hang on the gap, and on giving electrons and holes the same relaxation time.", "The undoped values hang on the gap, and the coefficient above all on the assumption that electrons and holes have the same relaxation time. At 600 and 900 K the two sets disagree even in its sign, so the bands alone don't settle it. At 600 K they hold only for a perfect crystal, since a real one's defects can outnumber so few carriers. At 300 K so few carriers cross the gap that they aren't given.", "A null Seebeck coefficient at one doping is where the Fermi level would lie over 0.5 eV beyond the gap, which wasn't calculated."]}, "run_times": {"this_property": ["r²SCAN single point, 2 runs (8 atoms): 4 s (72 k-points) and 5 s (243 k-points) on 4 vCPUs (AMD EPYC).", "r²SCAN single point with band energies, 3 runs (8 atoms, 128 k-points): from 6 s (bands at 10 k-points) to 14 s (bands at 79 k-points) on 4 vCPUs (AMD EPYC), summing to 27 s.", "r²SCAN+SOC single point with band energies, 4 runs (8 atoms, 98 k-points): from 25 s (bands at 24 k-points) to 2.5 min (bands at 93 k-points) on 16 vCPUs, summing to 4.1 min.", "r²SCAN+SOC single point with band energies (8 atoms, 98 k-points, bands at 4 k-points): 49 s on 4 vCPUs (AMD EPYC).", "Gaussian-process model of a hybrid's correction to the bands, 3 runs: 1 to 2 s each on 4 vCPUs (AMD EPYC), summing to 4 s.", "HSE06+SOC single point with band energies, 2 runs (8 atoms, 16 k-points, light settings): 4.3 min (bands at 13 k-points) and 10 min (bands at 18 k-points) on 16 vCPUs (AMD EPYC).", "BoltzTraP2, band interpolation and Boltzmann transport, 3 runs (8 atoms, 9 bands): from 15 s (162 irreducible k-points) to 20 s (123 irreducible k-points) on 4 vCPUs (AMD EPYC), summing to 52 s.", "Together these used 5.1 vCPU-hours."]}}